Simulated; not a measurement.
{"formula": "CuScS2", "space_group": "P3m1", "property": "point defect", "of": {"defect": "P on S's site", "site": ["S", "1c", "2/3", "1/3", 0.1401]}, "method": {"name": "r²SCAN supercell at one k-point, searched from several starting structures in PBEsol, corrected for its size, and set against HSE06's band edges", "program": "VASP 6.6.1, with our DFT code for the band edges and the permittivity, and pydefect 0.10.1 for the correction", "known_error": "Twenty-four acceptors' levels were 0.26 eV from measured ones on average, and mostly too deep; formation energies were 0.5 eV off for Schottky and Frenkel pairs, nearly all in halides, and a like calculation of neutral oxygen vacancies was 0.8 eV off."}, "notes": ["The remaining notes are on the crystal's structure and ground state.", "r²SCAN puts Cu's and Ag's filled d levels too high, so such a compound's gap is typically 0.6 to 1.1 eV too narrow, and can close."], "caution": "Some of these results are doubtful; see the notes after them.", "values": {"host_band_gap_eV": 1.89, "stable_charges": [0, -1], "transition_levels": [{"charges": "0/-1", "above_valence_band_eV": 0.08, "below_conduction_band_eV": 1.81, "kind": "probably a shallow acceptor"}], "formation_energy_with_fermi_level_at_valence_band_top_eV": {"0": 1.52, "-1": 1.61}, "formation_energy_with_fermi_level_in_mid_gap_eV": 0.66, "growth_for_these_energies": {"favours_the_defect": "most", "chemical_potentials_from_elements_at_0_K_eV": {"P": -0.37, "S": -0.96}, "in_equilibrium_with": ["solid Sc₂S₃ from the Materials Project", "solid Cu₂P from Alexandria"]}, "unpaired_electrons": {"0": 1, "-1": 0}}, "structure": {"cell": {"a": 3.735, "c": 5.997}, "sites": [["Cu", "1a", 0, 0, 0], ["Sc", "1b", "1/3", "2/3", 0.3989], ["S", "1a", 0, 0, 0.6232], ["S", "1c", "2/3", "1/3", 0.1401]], "relaxed_in": "r²SCAN", "starting_structure": "a measured one from the Crystallography Open Database"}, "ground_state": {"method": "r²SCAN", "program": "our DFT code", "energy_above_hull_meV_per_atom": 0, "magnetic_order": "none"}, "notes_on_the_results": {"notes": ["Charges from +1 to −1 were calculated, in a supercell of 48 atoms whose images lie 9.6 Å apart. There, at one mean-value k-point, away from Γ, VASP relaxed eight defect structures with PBEsol, and then, with r²SCAN, the best at each charge that the defect held. A relaxation stops, often at its first step in the second functional, once it is predicted to gain under 4 meV more in the first or 8 meV in the second, and that gain is counted. One that runs out of steps may have up to 50 meV left. The size correction (after Kumagai and Oba) uses a static permittivity of 12 to 21 by axis. Of two sites it is on the one that is lowest at a charge of −1, by 1.01 eV in PBEsol. Its other charges were started only there, and on another site its levels may differ.", "Aligned by the mean electrostatic potential, HSE06's valence-band top lies 0.55 eV below r²SCAN's, and its conduction-band bottom 0.23 eV above r²SCAN's, whose gap is 1.11 eV with the supercell's settings. Unless it is said below, a deep level stays put while those edges move, so its depth changes by that edge's shift.", "At a charge of 0 the hole has a wide orbital made of the band's own states, so that hole's energy is counted from the valence-band top, and moves with it from r²SCAN to HSE06.", "At a charge of −1, it has 3 Cu at 2.24 Å and 3 Sc at 2.59 Å, where S had 3 Cu at 2.31 Å and 3 Sc at 2.66 Å. At a charge of 0, with one unpaired electron and 40% of the atoms' spin on one P and five Cu, it has 3 Cu at 2.23 Å and 3 Sc at 2.64 Å, where S had 3 Cu at 2.31 Å and 3 Sc at 2.66 Å.", "With the Fermi level at the valence-band top, the formation energy is 1.66 eV at a charge of +1. By these runs that charge is never stable, and in a larger cell the defect may not keep it.", "With the Fermi level less than 0.29 eV below the conduction-band bottom its energy is below zero, so it would form until it had pushed the Fermi level back.", "The level (0/−1) is probably shallow, since nearly all of its depth is the correction for the cell's size. Only the nearest neighbours are listed, so longer bonds may be left out."]}, "run_times": {"this_property": ["Our DFT code, r²SCAN single point (4 atoms, 144 k-points): 5 s on 4 vCPUs (AMD EPYC).", "Our DFT code, HSE06 single point with band energies (4 atoms, 243 k-points, bands at 2 k-points): 26 s on 16 vCPUs (AMD EPYC).", "Our DFT code, r²SCAN single point with band energies (4 atoms, 288 k-points, bands at 4 k-points): 6 s on 4 vCPUs (AMD EPYC).", "Our DFT code, r²SCAN DFPT Γ-point phonons, permittivity and Born charges with their ground state (4 atoms, 243 k-points, further k-points of its own for the field's response): 38 s on 4 vCPUs (AMD EPYC).", "pydefect, finite-size charge corrections, 8 runs: 2 to 3 s each on 4 vCPUs, summing to 19 s.", "Its runs, timed or not, include those on the perfect crystal, and any on an element, but not those behind its hull of competing phases."]}}